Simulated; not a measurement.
{"material": "amorphous Zr₀.₈La₀.₂O₁.₃₈N₀.₃₅ on GaN", "family": "amorphous insulators on GaN and silicon carbide", "design": {"channel": "GaN", "host": "Zr", "guest": "La", "share": 0.2, "nitrogen": 0.2}, "what": "one cell of amorphous Zr₀.₈La₀.₂O₁.₃₈N₀.₃₅", "formula": "La7Zr29N13O49", "method": "Quenched from the melt with the learned potential PET-MAD, which also gave the vibrations, and relaxed with its cell in r²SCAN (our DFT code). The gap with vibrations is from one snapshot, so its difference from the gap at rest is noisy. A gap is at Γ. It passes over one filled level for every 20 anions, and up to as many empty ones that are spread over fewer than ten atoms. The optical permittivity is from r²SCAN in VASP.", "check_against_measurements": {"summary": "Barriers for holes were compared with 18 photoemission values from three groups, mostly of simple oxides on GaN. A change of insulator within one group's values was 0.63 eV off, against 1.03 eV for predicting no change, but among the metal oxides alone it was hardly better than predicting no change. Barriers for electrons failed the same check (1.6 eV off, no better than no change), and oxynitrides, the interface's own dipole and the other properties are unchecked.", "properties": {"barrier for holes": {"bar": "missed, with an error in a change of 0.63 eV, where 0.5 was allowed and predicting no change gives 1.03", "least_change_taken_as_resolved": "0.65 eV"}}, "failed": {"barrier for electrons": "an error in a change of 1.63 eV, against a bar of 0.50 and 1.60 for predicting no change"}}, "known_limit": "Against 12 measured cases on GaN and SiC, ten of this method's conduction edges were within about 0.8 eV, as often high as low. MgO's was about 3 eV too low, and that of an oxide of Al and Ti 1.5 eV too high. So a change in the barrier for electrons between insulators was no better than predicting none.", "caveats": ["By our own rule, a cell is partly crystallised if its cations' strongest Bragg peak is over half a perfect crystal's. Glassy ones have 0.15 to 0.4 of it, and some lie between.", "The hybrid's gaps of these glasses can miss those of real films by about 2 eV either way. Silica's is 9.9 eV against a measured 8.9 (Afanas'ev and Stesmans, 2000), and MgO's barriers on GaN are 2.3 eV for holes and 0.1 for electrons, against a measured 1.2 and 2.8 (Supardan and colleagues, 2019)."], "quench_ps": 13.8, "partly_crystallised": false, "density_g_cm3": 5.506, "optical_permittivity_zz": 5.143, "gap_ev": {"r2scan": 3.06, "hse06": 3.863, "dielectric_dependent_pbe0": 4.177, "dielectric_dependent_pbe0_with_vibrations": 4.129}, "cations": {"La": {"anions_around": 7.143, "median_bond_angstrom": 2.525}, "Zr": {"anions_around": 5.931, "median_bond_angstrom": 2.124}}, "largest_force_left_ev_angstrom": 0.026, "structure_from_learned_potential": {"lattice_angstrom": [[11.144, 0.0, 0.0], [0.0, 11.144, 0.0], [0.0, 0.0, 11.144]], "sites_fractional": [["N", 0.2707, 0.7376, 0.7967], ["Zr", 0.6996, 0.6248, 0.5551], ["Zr", 0.7661, 0.6607, 0.13], ["Zr", 0.1722, 0.5925, 0.6831], ["O", 0.8312, 0.758, 0.5035], ["O", 0.31, 0.1625, 0.8069], ["Zr", 0.9948, 0.2728, 0.1744], ["Zr", 0.5152, 0.7996, 0.0964], ["La", 0.6542, 0.1029, 0.6045], ["Zr", 0.8493, 0.8848, 0.6439], ["O", 0.3604, 0.8356, 0.5101], ["N", 0.8105, 0.4999, 0.4701], ["Zr", 0.431, 0.3917, 0.3532], ["Zr", 0.4329, 0.6676, 0.4257], ["N", 0.5379, 0.4716, 0.9051], ["O", 0.7896, 0.9887, 0.4788], ["O", 0.9831, 0.4777, 0.6714], ["O", 0.4547, 0.0656, 0.5393], ["Zr", 0.6399, 0.3239, 0.8311], ["O", 0.0723, 0.1674, 0.297], ["Zr", 0.0758, 0.1168, 0.6395], ["La", 0.6355, 0.117, 0.1616], ["O", 0.2039, 0.9843, 0.6532], ["O", 0.3946, 0.3417, 0.5226], ["N", 0.6749, 0.4729, 0.6885], ["Zr", 0.6403, 0.6097, 0.8388], ["O", 0.3963, 0.412, 0.1231], ["O", 0.679, 0.8191, 0.183], ["N", 0.4985, 0.2915, 0.7194], ["Zr", 0.749, 0.8493, 0.356], ["O", 0.1507, 0.5, 0.5144], ["O", 0.9392, 0.8818, 0.8089], ["Zr", 0.935, 0.943, 0.1001], ["O", 0.894, 0.0723, 0.6625], ["N", 0.6893, 0.9182, 0.7057], ["O", 0.9781, 0.1191, 0.0584], ["Zr", 0.9036, 0.7132, 0.8665], ["O", 0.2927, 0.1446, 0.0625], ["O", 0.1423, 0.7635, 0.3519], ["N", 0.1193, 0.8768, 0.0676], ["O", 0.0893, 0.7412, 0.5873], ["Zr", 0.5721, 0.4405, 0.0911], ["O", 0.3426, 0.7999, 0.0413], ["O", 0.889, 0.7719, 0.0404], ["O", 0.5421, 0.6701, 0.6902], ["La", 0.2892, 0.9949, 0.9187], ["O", 0.8805, 0.9697, 0.2666], ["O", 0.2555, 0.9737, 0.3215], ["La", 0.992, 0.6208, 0.4187], ["O", 0.7712, 0.9916, 0.0064], ["O", 0.204, 0.2166, 0.5572], ["Zr", 0.4032, 0.7916, 0.6933], ["N", 0.129, 0.3607, 0.0558], ["O", 0.4342, 0.1219, 0.2811], ["O", 0.0605, 0.1984, 0.7978], ["O", 0.4509, 0.9355, 0.7942], ["N", 0.0589, 0.624, 0.8604], ["O", 0.7479, 0.4818, 0.1835], ["Zr", 0.1288, 0.3432, 0.4367], ["N", 0.5439, 0.5202, 0.4669], ["O", 0.577, 0.6242, 0.1151], ["N", 0.8318, 0.23, 0.2621], ["O", 0.5176, 0.9778, 0.0389], ["O", 0.9803, 0.2531, 0.5183], ["Zr", 0.1806, 0.7195, 0.9602], ["Zr", 0.749, 0.3776, 0.3373], ["Zr", 0.2039, 0.4622, 0.187], ["Zr", 0.4432, 0.9696, 0.3809], ["N", 0.0423, 0.4277, 0.2868], ["La", 0.0246, 0.4031, 0.8636], ["Zr", 0.2605, 0.1463, 0.2347], ["O", 0.6072, 0.7726, 0.9295], ["Zr", 0.6224, 0.9538, 0.8738], ["O", 0.3506, 0.553, 0.3155], ["Zr", 0.8994, 0.12, 0.4034], ["O", 0.2311, 0.4477, 0.7808], ["La", 0.8777, 0.1141, 0.8657], ["O", 0.7529, 0.2537, 0.4916], ["O", 0.0356, 0.0006, 0.4833], ["Zr", 0.2299, 0.8141, 0.2056], ["N", 0.2659, 0.3166, 0.3082], ["O", 0.6127, 0.9847, 0.3328], ["O", 0.6593, 0.1311, 0.8232], ["O", 0.3465, 0.613, 0.5909], ["O", 0.827, 0.3129, 0.7947], ["O", 0.7911, 0.6915, 0.7235], ["Zr", 0.166, 0.8795, 0.5019], ["O", 0.6033, 0.7527, 0.4398], ["O", 0.637, 0.282, 0.0197], ["O", 0.7875, 0.5827, 0.9492], ["Zr", 0.3644, 0.1891, 0.6383], ["Zr", 0.8428, 0.3827, 0.6138], ["La", 0.3308, 0.3295, 0.9288], ["O", 0.5825, 0.3314, 0.2683], ["O", 0.4197, 0.804, 0.2715], ["O", 0.1937, 0.639, 0.1269], ["O", 0.8524, 0.7051, 0.279], ["Zr", 0.481, 0.466, 0.6359]]}, "structure_after_r2scan": {"lattice_angstrom": [[11.334, 0.147, 0.3], [0.147, 11.028, -0.22], [0.3, -0.22, 11.074]], "sites_fractional": [["N", 0.269, 0.7334, 0.7921], ["Zr", 0.7001, 0.6304, 0.5622], ["Zr", 0.7764, 0.6585, 0.1285], ["Zr", 0.1771, 0.5918, 0.6818], ["O", 0.8283, 0.7595, 0.506], ["O", 0.298, 0.1819, 0.8039], ["Zr", 0.0036, 0.2684, 0.1742], ["Zr", 0.5219, 0.7995, 0.0938], ["La", 0.6405, 0.1039, 0.5915], ["Zr", 0.8331, 0.8887, 0.6496], ["O", 0.3577, 0.837, 0.5136], ["N", 0.8172, 0.5026, 0.4755], ["Zr", 0.4294, 0.3824, 0.3419], ["Zr", 0.4426, 0.6655, 0.421], ["N", 0.5403, 0.4623, 0.9109], ["O", 0.7937, 0.9898, 0.4821], ["O", 0.9888, 0.4696, 0.6724], ["O", 0.4404, 0.0707, 0.544], ["Zr", 0.64, 0.3248, 0.8204], ["O", 0.0767, 0.1633, 0.293], ["Zr", 0.0584, 0.1174, 0.6346], ["La", 0.6468, 0.1145, 0.1703], ["O", 0.1788, 0.984, 0.6656], ["O", 0.3851, 0.3519, 0.518], ["N", 0.677, 0.4711, 0.691], ["Zr", 0.6396, 0.6096, 0.8529], ["O", 0.4152, 0.3955, 0.1297], ["O", 0.678, 0.8095, 0.1907], ["N", 0.5012, 0.2934, 0.7065], ["Zr", 0.7497, 0.8483, 0.3604], ["O", 0.156, 0.5059, 0.5084], ["O", 0.9209, 0.889, 0.8142], ["Zr", 0.9419, 0.9426, 0.1013], ["O", 0.8809, 0.075, 0.6691], ["N", 0.6657, 0.9174, 0.6958], ["O", 0.0031, 0.1103, 0.0473], ["Zr", 0.9074, 0.7127, 0.8589], ["O", 0.2903, 0.1376, 0.0546], ["O", 0.1528, 0.759, 0.3555], ["N", 0.1304, 0.8728, 0.0656], ["O", 0.0836, 0.74, 0.5937], ["Zr", 0.5877, 0.4327, 0.0922], ["O", 0.3544, 0.7722, 0.0501], ["O", 0.8953, 0.7707, 0.0371], ["O", 0.5396, 0.6599, 0.7006], ["La", 0.202, 0.03, 0.8964], ["O", 0.8808, 0.9698, 0.27], ["O", 0.26, 0.9737, 0.3184], ["La", 0.9934, 0.625, 0.4179], ["O", 0.7875, 0.0068, 0.0371], ["O", 0.1939, 0.2165, 0.5592], ["Zr", 0.4025, 0.7892, 0.6946], ["N", 0.1359, 0.3649, 0.0516], ["O", 0.4337, 0.1252, 0.2839], ["O", 0.054, 0.1786, 0.8082], ["O", 0.4179, 0.9445, 0.8008], ["N", 0.0656, 0.6249, 0.8573], ["O", 0.7463, 0.4862, 0.1916], ["Zr", 0.1293, 0.3436, 0.4408], ["N", 0.558, 0.5103, 0.4574], ["O", 0.5983, 0.6234, 0.0784], ["N", 0.8415, 0.2361, 0.2616], ["O", 0.5342, 0.9772, 0.0531], ["O", 0.9774, 0.252, 0.518], ["Zr", 0.1865, 0.7136, 0.9627], ["Zr", 0.7429, 0.3853, 0.3469], ["Zr", 0.2005, 0.4619, 0.1907], ["Zr", 0.4387, 0.9728, 0.3832], ["N", 0.0461, 0.4274, 0.2909], ["La", 0.0323, 0.4009, 0.8611], ["Zr", 0.2657, 0.141, 0.2293], ["O", 0.5966, 0.7852, 0.9139], ["Zr", 0.5765, 0.9645, 0.8618], ["O", 0.3634, 0.5513, 0.3108], ["Zr", 0.8995, 0.1206, 0.4007], ["O", 0.2377, 0.4444, 0.7719], ["La", 0.8575, 0.118, 0.8779], ["O", 0.7552, 0.2541, 0.4924], ["O", 0.036, 0.997, 0.4812], ["Zr", 0.2404, 0.8112, 0.2052], ["N", 0.2636, 0.316, 0.3056], ["O", 0.6121, 0.9898, 0.3526], ["O", 0.6435, 0.1306, 0.8224], ["O", 0.3572, 0.614, 0.5846], ["O", 0.8296, 0.3148, 0.7933], ["O", 0.7872, 0.6941, 0.7254], ["Zr", 0.1641, 0.8728, 0.5095], ["O", 0.6072, 0.7488, 0.4437], ["O", 0.6663, 0.2819, 0.014], ["O", 0.7977, 0.582, 0.9405], ["Zr", 0.354, 0.2094, 0.6353], ["Zr", 0.8468, 0.3843, 0.6167], ["La", 0.3424, 0.3361, 0.9316], ["O", 0.5914, 0.3227, 0.2659], ["O", 0.4282, 0.8032, 0.275], ["O", 0.1916, 0.6352, 0.1304], ["O", 0.8608, 0.7079, 0.2763], ["Zr", 0.4881, 0.4681, 0.6277]]}, "run_times": ["r²SCAN and HSE06 on the channel's crystal in our DFT code (4 atoms): 11 s on 16 vCPUs (Intel Xeon).", "melt, quench and vibrations of the glass with PET-MAD, 6 runs (98 atoms): 1,584 to 4,867 s each on 4 vCPUs (AMD EPYC).", "r²SCAN relaxation of the glass in our DFT code, 6 runs (98 atoms): 214 to 566 s each on 16 vCPUs (Intel Xeon).", "levels of the glass in our DFT code, once with HSE06 and twice with dielectric-dependent PBE0, 6 runs (98 atoms): 334 to 629 s each on 16 vCPUs (Intel Xeon).", "melt and quench of the insulator on the channel with PET-MAD, 10 runs (285 atoms): 766 to 1,573 s each on 16 vCPUs (AMD EPYC, Intel Xeon).", "r²SCAN relaxation of the stack in our DFT code, 10 runs (375 atoms): 398 to 1,068 s each on 16 vCPUs (Intel Xeon)."]}